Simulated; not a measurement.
{"series": "The resistance of the (101)[010] symmetric tilt boundary in C11b conductors", "what_changes": "the conductor, and with it any crystal structure and the boundary's lowest form, such as which element lies on its plane", "about": "These values are gathered from the members' own records, and the series may have further members that aren't given here. A pair of members is compared in the methods that have both. The methods disagree on it if two put it in opposite orders, each by more than any stated margin, and it's otherwise too close to tell if one is within that margin. Signs are counted likewise. A percentage is null where the mean size is within the margin. Agreement between methods doesn't show that they're right.", "quantities": [{"quantity": "the specific resistance at 300 K, in fΩ m²", "methods_and_checks": [{"for": ["MoSi2 (C11b)"], "about": "Landauer transmission from plane-wave DFT, in r²SCAN, PBEsol and LAK (the meta-GGA of Lebeda, Aschebrock and Kümmel), across one flat, ordered boundary that r²SCAN relaxed from potentials' proposals. The resistance leaves out the perfect crystals' ballistic one. We found no usable measurement of the resistance of a boundary or fault in such a compound. On elemental metals' clean boundaries this method missed its lab check, as in earlier studies, since real polycrystals resisted up to several times as much."}, {"for": ["WSi2 (C11b)"], "about": "Landauer transmission from plane-wave DFT, in r²SCAN, PBEsol, LAK (the meta-GGA of Lebeda, Aschebrock and Kümmel) and PBEsol+SOC (with spin–orbit coupling), across one flat, ordered boundary that r²SCAN relaxed from potentials' proposals. The resistance leaves out the perfect crystals' ballistic one. We found no usable measurement of the resistance of a boundary or fault in such a compound. On elemental metals' clean boundaries this method missed its lab check, as in earlier studies, since real polycrystals resisted up to several times as much."}], "members": [{"member": "MoSi2 (C11b)", "note": "In r²SCAN, PBEsol and LAK: a crystal has few channels. In the transmission's longer slab r²SCAN leaves a force of 0.13 eV/Å on a relaxed atom.", "r²SCAN": 3.01, "PBEsol": 2.75, "LAK": 3.38}, {"member": "WSi2 (C11b)", "note": "In r²SCAN, PBEsol, LAK and PBEsol+SOC: a crystal has few channels. In the transmission's longer slab r²SCAN leaves a force of 0.20 eV/Å on a relaxed atom.", "r²SCAN": 3.22, "PBEsol": 3.13, "LAK": 3.56, "PBEsol+SOC": 3.13}], "agreement": {"margin": 0.02, "all methods": {"on_each_member's_sign": {"agree": 2, "disagree": 0}, "on_each_pair's_order": {"agree": 1, "disagree": 0}}, "PBEsol against r²SCAN": {"on_each_member's_sign": {"agree": 2, "disagree": 0}, "on_each_pair's_order": {"agree": 1, "disagree": 0}, "mean_difference": -0.175, "mean_absolute_difference_as_percent_of_the_mean_size": 5.6, "mean_absolute_difference_in_changes_between_members_as_percent_of_their_mean_size": 81.0}, "LAK against r²SCAN": {"on_each_member's_sign": {"agree": 2, "disagree": 0}, "on_each_pair's_order": {"agree": 1, "disagree": 0}, "mean_difference": 0.355, "mean_absolute_difference_as_percent_of_the_mean_size": 11.4, "mean_absolute_difference_in_changes_between_members_as_percent_of_their_mean_size": 14.3}}}]}